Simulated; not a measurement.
{"formula": "ThSbTe", "space_group": "P4/nmm", "property": "orbital make-up of the electronic states", "method": {"name": "r²SCAN+rVV10, with Löwdin's projections of the states", "program": "our DFT code", "known_error": "In our tests on 61 crystals, our DFT code and VASP agreed within 0.05 eV on a centre and 1 point on a share nine times in ten, but another choice of orbitals often changes a share by 10 to 60% of itself, and typically moves a centre by 0.1 eV, or by 0.3 for an early metal's d and 0.7 for a metal's p."}, "notes": ["Our DFT code projects the states on free atoms' orbitals, made orthogonal by Löwdin's method, and our own script averages over energy, so counts and shares are approximate.", "A shell's centre is the mean energy of the middle 80% of its filled states, over all its element's atoms, and its marks are the means around their 10% and 90% points. Its count includes its share of the bonds, so a formally empty shell has one too.", "Energies are from the Fermi level, and states are counted down to −12 eV, or −17 for Th 6d, Sb 5s, Sb 5p, Te 5s and Te 5p. A shell may have gaps between its marks, so its centre is a mean and needn't be a level. Weight in a distant band can pull a mark far out, and the centre too.", "Densities of states are of both spins, and are converged to about 5%, except beside narrow peaks and in dips. Those at the Fermi level are averaged over about 0.1 eV, so beside a steep edge they take in its tail.", "The rest of the states lies in shells that aren't named, such as most elements' outer s, or in no orbital, as between the atoms. Most metals' empty p shells aren't projected on, so their neighbours' counts and shares take in part of that weight.", "The d shell of Th is wide enough to take in part of the neighbours' states, so its weight in the filled states and at the Fermi level can be too high.", "The f shell of Th is empty in the free atom, so its count is mixed in from other states, and its weight in the filled states and at the Fermi level depends much on the projection.", "These states are calculated without spin–orbit coupling, which would split Sb 5p, Te 5p, Th 5f and Th 6d."], "values": {"filled_shells": {"Th 6d": {"electrons_per_atom": 2.7, "centre_eV": null, "lower_mark_eV": null, "upper_mark_eV": -1.4}, "Th 5f": {"electrons_per_atom": 0.6, "centre_eV": -2.21, "lower_mark_eV": -4.6, "upper_mark_eV": -0.2}, "Sb 5s": {"electrons_per_atom": 1.6, "centre_eV": -9.81, "lower_mark_eV": -11.5, "upper_mark_eV": -5.2}, "Sb 5p": {"electrons_per_atom": 3.3, "centre_eV": -3.45, "lower_mark_eV": -6.8, "upper_mark_eV": -1.4}, "Te 5s": {"electrons_per_atom": 1.7, "centre_eV": -12.24, "lower_mark_eV": -12.7, "upper_mark_eV": -11.3}, "Te 5p": {"electrons_per_atom": 4.4, "centre_eV": -3.93, "lower_mark_eV": -5.4, "upper_mark_eV": -2.5}}, "states_at_the_fermi_level_per_eV_per_atom": 0.41, "mean_states_per_eV_per_atom_in_ranges_from_the_fermi_level": {"−1.5 to 0 eV": 0.24, "−0.3 to 0 eV": 0.29, "0 to 0.3 eV": 0.54, "0 to 1.5 eV": 2.25}, "shares_at_the_fermi_level_percent": {"Th 6d": 36, "Th 5f": 34, "Sb 5p": 17, "Te 5p": 4, "Sb 5s": 2, "Te 5s": 1, "the rest": 6}, "states_at_the_fermi_level_per_eV_per_atom_of_its_element": {"Th 6d": 0.45, "Th 5f": 0.41, "Sb 5s": 0.028, "Sb 5p": 0.21, "Te 5s": 0.007, "Te 5p": 0.044}}, "structure": {"origin_choice": 2, "cell": {"a": 4.429, "c": 9.121}, "sites": [["Th", "2c", 0.25, 0.25, 0.2644], ["Sb", "2a", 0.75, 0.25, 0], ["Te", "2c", 0.25, 0.25, 0.63]], "relaxed_in": "r²SCAN+rVV10", "starting_structure": "a calculated one from the Materials Project"}, "ground_state": {"method": "r²SCAN+rVV10", "program": "our DFT code", "energy_above_hull_meV_per_atom": 0, "magnetic_order": "none"}, "notes_on_the_results": {"notes": ["Part of Th 6d lies far down, among the s bands, which pull its lower mark down to −10.0 eV, and can pull its centre too, which comes out at −4.06 eV, so neither is given as a value.", "Within 1.5 eV of the Fermi level the density of states, per eV and atom and averaged over about 0.1 eV, is highest (6.22) at the upper end of that range. Within 1.5 eV of the Fermi level it is lowest (0.13) at the lower end of that range."]}, "run_times": {"this_property": ["Our DFT code, r²SCAN+rVV10 single point with density of states (6 atoms, 256 k-points, 1,800-point k-mesh for the density of states): 12 s on 16 vCPUs (AMD EPYC)."]}}